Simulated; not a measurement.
{"formula": "AgBO2", "space_group": "Cc", "property": "surface energy and band edges", "of": {"face": "(1 3 0)", "terminations": ["O (out of AgO), with AgB at 1.20 Å beneath it as cut", "Ag (out of AgO), with O at 0.31 Å beneath it as cut"]}, "method": {"name": "r²SCAN on a slab, with HSE06 for the band edges that are marked so", "program": "dft", "known_error": "We haven't tested such a face's values against measurement."}, "notes": ["The surface stress is rough: in our test on one face of a metal, it went from 0.8 to 1.9 N/m with the mesh and the thickness.", "The cut shares one plane's atoms unevenly between the two sides, and a face that ends in a whole plane can have very different values.", "The cut breaks 7.7 Ag–O (2.10 to 2.12 Å) bonds per nm², besides 5.1 Ag–O (2.82 Å) and 2.6 Ag–Ag (2.81 Å) contacts, for the two new faces together.", "The slab's two sides differ, so its energy and stress are their means, and any pair of numbers is in the order of the terminations.", "The slab is bare and stoichiometric. A learned potential (PET-OMat) chose its cut and starting positions, from which r²SCAN relaxed it, with its middle held. A reconstruction may have been missed.", "The remaining notes are on the crystal's structure and ground state.", "r²SCAN puts Cu's and Ag's filled d levels too high, so such a compound's gap is typically 0.8 to 1.5 eV too narrow, and can close."], "caution": "Some of these results are doubtful; see the notes after them.", "structure": {"cell": {"a": 4.263, "b": 12.31, "c": 4.413, "beta": 99.51}, "sites": [["Ag", "4a", 0, 0.2405, 0], ["B", "4a", 0.1445, 0.0493, 0.6115], ["O", "4a", 0.0832, 0.0366, 0.2938], ["O", "4a", 0.2612, 0.1445, 0.7315]], "relaxed_in": "r²SCAN", "starting_structure": "a calculated one from the Open Quantum Materials Database", "slab": {"atoms": 48, "thickness_A": 17.6, "surface_cell": {"a": 4.41, "b": 8.88, "gamma": 83.2}}}, "values": {"mean_surface_energy_J_per_m2": 0.55, "ionisation_energy_eV": null, "electron_affinity_eV": null, "mean_tensile_surface_stress_averaged_over_directions_N_per_m": 0.2, "outer_atoms_move_out_from_slab_middle_A": [{"O": -1.87}, {"Ag": -0.47}]}, "ground_state": {"method": "r²SCAN", "program": "dft", "energy_above_hull_meV_per_atom": 63, "magnetic_order": "none"}, "notes_on_the_results": {"notes": ["Once relaxed, the slab seems to have an electric field inside, which tilts its levels from one face to the other. So its levels are unreliable, and aren't given as values.", "Relaxing moves Ag atoms by up to 2.4 Å, so the values are of a face that has rearranged, and may no longer end as it was cut.", "The slab has no gap, because its faces have states of their own or charge passes between them. Moments or a larger reconstruction could open a gap and lower the energy.", "The surface stress isn't converged with thickness: a thinner slab gives 0.0 N/m.", "The remaining notes are on the crystal's structure and ground state.", "Another structure of this formula, one from the Materials Project in space group Pbcn, lies 63 meV per atom below the crystal."]}, "run_times": {"this_property": ["The learned potential PET-OMat, first guess at the structure, which DFT may not use (8 atoms): 12 s on 4 vCPUs (AMD EPYC).", "The learned potential PET-OMat, screening and relaxations of candidate slabs, 4 runs (at most 128 atoms): from 2.4 min (1 face) to 6.1 min (12 faces) on 16 vCPUs, summing to 15 min.", "r²SCAN single point, 10 runs (cell with vacuum): from 14 s (32 atoms, 25 k-points) to 2.6 min (48 atoms, 91 k-points) on 16 vCPUs (AMD EPYC), summing to 12 min.", "r²SCAN single point, 2 runs: 10 s (8 atoms, 135 k-points) and 18 s (24 atoms, 9 k-points, cell with vacuum) on 4 vCPUs (AMD EPYC).", "r²SCAN single point, 4 runs: from 22 s (8 atoms, 100 k-points) to 62 s (24 atoms, 25 k-points, cell with vacuum) on 4 vCPUs (Intel Xeon), summing to 2.3 min.", "r²SCAN single point (8 atoms, 2,093 k-points): 4 s on one H100 GPU.", "r²SCAN relaxation in a fixed cell (24 atoms, 16 k-points, cell with vacuum, 12 steps): 42 s on 4 vCPUs (AMD EPYC 9R45).", "r²SCAN relaxation in a fixed cell, 4 runs (cell with vacuum): from 28 s (32 atoms, 8 k-points, 8 steps) to 3.3 min (48 atoms, 45 k-points, 10 steps) on 16 vCPUs (AMD EPYC), summing to 5.9 min.", "r²SCAN single point with band energies (32 atoms, 25 k-points, bands at 56 k-points, cell with vacuum): 36 s on 16 vCPUs (AMD EPYC).", "r²SCAN single point with band energies, 2 runs (8 atoms, bands at 1 k-point): 7 s (60 k-points) and 9 s (80 k-points) on 4 vCPUs (AMD EPYC).", "HSE06 single point (8 atoms, 80 k-points): 10 s on 16 vCPUs (Intel Xeon).", "HSE06 single point, 2 runs (cell with vacuum): 26 s (24 atoms, 9 k-points) and 91 s (32 atoms, 15 k-points) on 16 vCPUs (AMD EPYC).", "Together these used 9.7 vCPU-hours and 4 s of an H100.", "These runs were for 5 cuts of its faces together."]}}